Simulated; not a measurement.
{"film": "amorphous In–Ga oxide (In:Ga = 1:5)", "defect": "two H in an oxygen vacancy", "method": "Plane-wave PAW DFT in VASP 6.6.1, with the potentials In_d, Ga_d_GW, Zn, O and H, at 450 eV, in a periodic amorphous cell of about 72 metal atoms, made self-consistent at the one k-point (¼, ¼, ¼). Each run begins with a rough one in PBEsol, which in a charged cell gives a BRMIX warning, as it starts from neutral atoms. Every run is a single point at a structure that r²SCAN relaxed in our DFT code, in a cell that a learned potential had quenched. A defect's structure is a minimum from a search about one site. It needn't be the lowest there, nor its charge the stable one. The cell has one defect for about 100 O, and a uniform background cancels any charge. Its O are matched to the perfect film's by the least movement, which also names any vacant site, and a distance from the defect is from the nearest of that site and its H. r²SCAN and LAK are meta-GGAs, and HSE06 is a screened hybrid. A shift is a core electron's binding energy, as XPS sees it, less its element's mean in the perfect cell. An initial-state shift has no hole, and is that of the depth of r²SCAN's 1s level, for the metals too. A shift with the hole comes from the cost in total energy of taking an electron from one atom's O 1s, In 3d, Ga 2p or Zn 2p shell and out of the cell, while the valence electrons relax, without spin, and the atoms and the other core electrons are held. That cost less the 1s level's depth is set against its mean over eight O, or two atoms of that metal, drawn at random from the perfect cell, and the difference is added to the initial-state shift. A defect's cell is aligned with the perfect one on the levels of the half of the atoms that lie furthest from the defect. The atoms described are any hydroxyl's O, the nearest metal to any H on metal and, where electrons are trapped, the nearby metal or pair of metals whose spheres gain most s electrons in r²SCAN. Beside an H, those must also match the metals that hold the electrons in our DFT code. If that leaves no O or no metal, the most changed one is added, which is that within 4 Å whose 1s level the defect moves most, up or down. In, Ga and Zn count as bonded to O within 2.65, 2.35 and 2.5 Å, and to H within 2.45, 2.2 and 2.25, and H to O within 1.3.", "film's_making": "The film is modelled by 8 cubic, periodic and stoichiometric cells of 180 atoms, with no surface and no hydrogen of their own. A learned potential cooled each from a melt, at 10 K/ps from 1,900 to 700 K, at no pressure. r²SCAN relaxed the cells to zero pressure, though a cube keeps a shear stress of about 1 GPa, and aged them: it put a vacancy (neutral, and +2) or a proton at each O, or a hydride beside each metal atom, relaxed, undid that and relaxed again, and kept any form that was over 0.04 eV lower with no O–O or metal–metal bond. A wider search can still find lower ones. A sputtered or ALD film isn't made so, and its structure may differ.", "known_errors": "An initial-state shift can have the wrong sign beside a defect: in our first 450 or so defects, r²SCAN's hole added 0.4 to 1.0 eV at a hydroxyl, and took 0.3 to 1.0 eV from a metal with trapped electrons, 0.2 ± 0.1 from a hydride's metal and 0.1 ± 0.2 from an O beside a vacancy. Beside a charged defect that was alone, with no free carriers, the shifts would be roughly 0.2 eV higher for each positive charge and lower for each negative one, which can be 100% of them, and that isn't added. The few drawn atoms leave the zero of the shifts with a hole unsure by about 0.04 eV, or 8% of a shift of 0.5 eV. In five defects' cells, a cutoff of 600 eV or four k-points moved r²SCAN's shifts by at most 0.01 eV, or 2% of their mean size. Between gases, such shifts were within about 5% of those of PySCF with all electrons, though each metal had only two or three gases. No larger cell was tried, and no second code has repeated a film.", "lab_check": "Against hydroxyls' measured O 1s shifts in eight crystalline hydroxides and oxyhydroxides, r²SCAN's were 14% (0.16 eV) off on average, mostly too small, which passes our bar of 25%. LAK's and HSE06's were 12% off. In amorphous InGaZnO₄, ZnGa₂O₄ and ZnAl₂O₄, seven separations of O 1s from a metal's line, less the same in that metal's own oxide, were 92% (0.23 eV) off in r²SCAN, which misses that bar, though the sources themselves scatter by 0.1 to 0.3 eV. The shifts of metal–metal bonds in GaSe and InSe had the right sign and were 33% too small, but are too few for a test. No shift at a vacancy or a hydride was checked.", "series": "XPS shifts: pairs of H in oxygen vacancies in amorphous In–Ga oxide (In:Ga = 1:5)", "cell": {"name": "cell 2, site 98", "atoms_with_no_defect": "In12 Ga60 O108", "side_Å": 12.98, "film's_density_g/cm³": 5.5}, "charge": "+2", "hydrogen_is": "one H on metal and a hydroxyl", "metals_about_the_vacant_site_in_the_perfect_film": "Ga3", "atoms_within_4_Å_of_the_defect_or_described_below,_by_their_numbers_in_this_cell,_xyz_in_Å": "the vacant site: 0.08 -0.52 0.07; H 179: 0.00 0.00 0.00; H 180: 2.68 -0.69 -0.24; O 77: 2.39 -0.24 0.57; Ga 62: 0.88 1.26 0.21; O 75: 3.27 -1.87 -1.56; Ga 66: -0.50 -1.56 -1.80; O 79: 0.19 -2.74 -0.53; Ga 36: 3.70 -0.51 1.82; O 178: -2.35 -0.17 0.61; O 161: -1.18 0.09 -2.23; O 95: -0.67 2.51 -0.01; Ga 21: 2.68 -0.73 -2.86; Ga 38: -1.59 -1.26 1.96; Ga 67: 2.00 -3.14 -0.94; O 109: 3.27 -3.27 0.43; Ga 41: -2.09 1.66 0.88; O 76: 5.16 -1.27 1.01; O 119: 1.57 0.72 -2.48; Ga 26: 4.93 -2.58 -0.57; O 81: -0.16 -0.72 3.02; O 104: 2.31 2.32 -0.38; O 94: 4.12 0.68 -2.55; O 133: 1.25 2.01 1.95; O 112: 5.35 1.28 0.09; O 82: -1.26 -3.07 1.88; Ga 42: 3.01 2.16 -2.11; O 72: 0.93 -1.93 -2.93; O 106: 2.97 -1.72 3.07; O 168: 4.04 1.20 2.40; Ga 44: 0.02 0.96 -3.41; Ga 45: 3.19 2.48 1.28; Ga 70: 2.88 -3.38 2.20; Ga 61: 6.03 0.39 -1.38; O 78: 6.10 -1.48 -1.62; In 8: 0.56 1.06 3.78; O 120: -3.20 -2.74 -0.37", "atoms": [{"line": "O 1s of atom 77", "is": "a hydroxyl's O", "neighbours_(and_how_many_O_each_metal_has)": "Ga at 1.83 Å (4 O), Ga at 2.16 Å (4 O); H at 0.976 Å", "from_the_defect_Å": 0.98, "in_the_perfect_film": "Ga at 1.81 Å (4 O), Ga at 1.96 Å (5 O), Ga at 1.98 Å (5 O)", "moved_from_there_Å": 0.57, "initial-state_shift_in_r²SCAN_eV": 0.09, "of_which_the_change_from_the_perfect_film_eV": 0.79, "shift_with_the_hole_eV": {"r²SCAN": 0.77, "LAK": 0.91, "HSE06": 0.77}}, {"line": "Ga 2p of atom 62", "is": "the nearest metal to an H on metal", "neighbours": "O at 1.88, 1.93, 2.00 and 2.16 Å; H at 1.55 Å; nearest metal Ga at 2.83 Å", "from_the_defect_Å": 1.55, "in_the_perfect_film": "O at 1.91, 1.91, 1.95, 1.96 and 2.02 Å; nearest metal Ga at 2.78 Å", "moved_from_there_Å": 0.09, "initial-state_shift_in_r²SCAN_eV": 0.02, "of_which_the_change_from_the_perfect_film_eV": 0.09, "shift_with_the_hole_eV": {"r²SCAN": -0.09, "LAK": -0.09, "HSE06": -0.12}}], "other_atoms_within_4_Å": {"columns": "the atom (and its neighbours), its distance from the defect in Å, its initial-state shift in r²SCAN, and the change in that from the perfect film, in eV", "rows": ["O 75 (Ga3) 1.86 -0.05 0.31", "Ga 66 (4 O, was 5 O) 2.22 0.49 0.44", "O 79 (InGa2) 2.30 0.34 0.65", "Ga 36 (4 O) 2.31 0.14 0.03", "O 178 (Ga3) 2.44 1.02 0.44", "O 161 (Ga3) 2.52 0.62 0.56", "O 95 (Ga3) 2.60 0.22 0.03", "Ga 21 (5 O) 2.61 -0.06 0.08", "Ga 38 (4 O) 2.63 0.28 0.03", "Ga 67 (4 O) 2.64 0.18 0.26", "O 109 (Ga3) 2.73 -0.21 -0.09", "Ga 41 (4 O) 2.80 0.46 0.20", "O 76 (Ga3) 2.83 0.19 0.01", "O 119 (Ga3) 2.86 0.03 0.04", "Ga 26 (6 O) 2.95 -0.17 0.04", "O 81 (InGa2) 2.97 -0.25 0.00", "O 104 (Ga3) 3.04 0.21 0.34", "O 94 (Ga4) 3.05 0.26 0.02", "O 133 (InGa3, was InGa2) 3.07 0.22 0.54", "O 112 (Ga3) 3.33 -0.07 -0.40", "O 82 (InGa2) 3.41 -0.03 -0.01", "Ga 42 (5 O) 3.42 0.02 0.05", "O 72 (Ga3) 3.42 -0.19 0.10", "O 106 (Ga3) 3.49 0.90 -0.23", "O 168 (Ga3) 3.52 0.34 0.42", "Ga 44 (4 O) 3.54 0.09 0.15", "Ga 45 (5 O) 3.56 0.56 0.42", "Ga 70 (4 O) 3.64 0.16 -0.05", "Ga 61 (5 O) 3.70 -0.07 -0.15", "O 78 (InGa2) 3.76 -0.31 -0.07", "In 8 (5 O) 3.96 0.22 0.21", "O 120 (In2Ga2, was InGa2) 3.98 0.54 0.18"]}, "initial-state_shifts_in_r²SCAN_of_the_cell's_106_O_other_than_a_hydroxyl's": {"mean_change_from_the_perfect_film_of_the_19_within_4_Å_eV": 0.15, "greatest_eV": {"here": 1.02, "at_the_same_sites_in_the_perfect_film": 1.13}, "number_over_+0.8_eV": {"here": 4, "at_the_same_sites_in_the_perfect_film": 2}}, "rough_addition_to_the_shifts_beside_the_defect_if_it_were_alone,_with_no_background_or_free_carriers,_as_a_point_charge_in_the_film's_calculated_static_permittivity_eV": 0.44, "mean_seconds_for_one_hole_on_16_vCPUs,_with_the_last_two_starting_from_r²SCAN's_orbitals": {"the start in PBEsol": 292, "r²SCAN": 446, "LAK": 512, "HSE06": 3078}, "run_times": ["r²SCAN ground state, with core levels and field gradients, in VASP, 2 runs (180 to 181 atoms): 622 to 806 s each on 16 vCPUs (AMD EPYC, Intel Xeon).", "single points with a core hole in r²SCAN, then LAK, then HSE06, in VASP, 2 runs (181 atoms): 3,946 to 4,713 s each on 16 vCPUs (AMD EPYC, Intel Xeon).", "LAK ground state, with core levels and field gradients, in VASP (181 atoms): 1,115 s on 16 vCPUs (AMD EPYC).", "HSE06 ground state, with core levels and field gradients, in VASP (181 atoms): 2,557 s on 16 vCPUs (Intel Xeon)."]}